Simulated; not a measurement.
{"formula": "Na2Se2", "space_group": "P6_3/mmc", "property": "infrared spectrum", "method": {"name": "r²SCAN+rVV10, from the harmonic vibrations at Γ and the Born charges, with the response to a field in r²SCAN", "program": "dft", "known_error": "In our tests of r²SCAN on 200 measured infrared and Raman lines of 41 crystals, half of the frequencies were within 1.6% and nine in ten within 7%, soft ones worst, but no intensity was compared with a measurement."}, "notes": ["By symmetry, the optical modes are A1g + E1g + 2E2g, seen in Raman spectra alone; 2A2u + 2E1u, seen in infrared spectra alone; and 2B1g + 2B2u + 2E2u, seen in neither.", "Only a few kinds of bond are examined in naming a mode's motion, so it may also stretch others.", "The lines are at their harmonic, transverse frequencies. Stability away from Γ wasn't calculated. Intensities are areas, averaged over directions and for a mole of the formula as it's written. A relative one has the largest as 100, and is null where symmetry forbids the line. Brackets give the direction of the field that is absorbed. Only the main shares of the kinetic energy are given."], "caution": "Some of these results are doubtful; see the notes after them.", "values": {"infrared_active_lines": 4, "strongest_line_cm-1": 191, "its_intensity_km_per_mol": 146, "total_intensity_km_per_mol": 380, "highest_polar_longitudinal_frequency_cm-1": 222, "lines": [{"frequency_cm-1": 47, "symmetry": "E2g", "relative_intensity": null, "raman_active": true, "kinetic_energy": "Se 87%", "motion": "shifts Se₂ groups"}, {"frequency_cm-1": 55, "symmetry": "E2u", "relative_intensity": null, "raman_active": false, "kinetic_energy": "Se 82%, Na 18%", "motion": "turns Se₂ groups"}, {"frequency_cm-1": 80, "symmetry": "B1g", "relative_intensity": null, "raman_active": false, "kinetic_energy": "Se 90%", "motion": "shifts Se₂ groups"}, {"frequency_cm-1": 82, "symmetry": "E1g", "relative_intensity": null, "raman_active": true, "kinetic_energy": "Se 100%", "motion": "turns Se₂ groups"}, {"frequency_cm-1": 116, "symmetry": "A2u (∥ c)", "relative_intensity": 75, "raman_active": false, "kinetic_energy": "Na 77%, Se 23%"}, {"frequency_cm-1": 150, "symmetry": "B1g", "relative_intensity": null, "raman_active": false, "kinetic_energy": "Na 90%"}, {"frequency_cm-1": 159, "symmetry": "E1u (⊥ c)", "relative_intensity": 85, "raman_active": false, "kinetic_energy": "Na 91%"}, {"frequency_cm-1": 162, "symmetry": "B2u", "relative_intensity": null, "raman_active": false, "kinetic_energy": "Na 100%"}, {"frequency_cm-1": 164, "symmetry": "E2u", "relative_intensity": null, "raman_active": false, "kinetic_energy": "Na 82%, Se 18%"}, {"frequency_cm-1": 169, "symmetry": "A2u (∥ c)", "relative_intensity": 2, "raman_active": false, "kinetic_energy": "Na 100%"}, {"frequency_cm-1": 191, "symmetry": "E1u (⊥ c)", "relative_intensity": 100, "raman_active": false, "kinetic_energy": "Na 87%"}, {"frequency_cm-1": 191, "symmetry": "E2g", "relative_intensity": null, "raman_active": true, "kinetic_energy": "Na 87%"}, {"frequency_cm-1": 245, "symmetry": "B2u", "relative_intensity": null, "raman_active": false, "kinetic_energy": "Se 100%", "motion": "stretches Se–Se"}, {"frequency_cm-1": 252, "symmetry": "A1g", "relative_intensity": null, "raman_active": true, "kinetic_energy": "Se 100%", "motion": "stretches Se–Se"}]}, "structure": {"cell": {"a": 4.626, "c": 10.668}, "sites": [["Na", "2a", 0, 0, 0], ["Na", "2c", "1/3", "2/3", 0.25], ["Se", "4f", "1/3", "2/3", 0.6354]], "relaxed_in": "r²SCAN+rVV10", "starting_structure": "a calculated one from the Materials Project"}, "ground_state": {"method": "r²SCAN+rVV10", "program": "dft", "energy_above_hull_meV_per_atom": 0, "magnetic_order": "none"}, "notes_on_the_results": {"notes": ["The second strongest line, at 159 cm⁻¹, is 85% as strong as the strongest, so a small error could make them change places.", "The Born charges, as means over directions and each element's atoms, are 1.07 for Na and −1.07 for Se.", "The remaining notes are on the crystal's structure and ground state.", "Only estimates put some other structures of this formula higher, so one may still be lower. They rest partly on a stored DFT result in the DFT code's r²SCAN, shifted by a fit to the scale of the DFT code's r²SCAN+rVV10, and partly on a structure that a learned potential relaxed, and DFT didn't.", "At its size, the gap in r²SCAN+rVV10 is typically 20 to 40% too narrow, by our tests, and can be under half the real one."]}, "run_times": {"this_property": ["r²SCAN+rVV10 finite-difference Γ-point phonons with their ground state (8 atoms, 147 k-points): 30 s on 16 vCPUs (AMD EPYC).", "r²SCAN DFPT permittivity and Born charges with their ground state (8 atoms, 147 k-points, further k-points of its own for the field's response): 29 s on 16 vCPUs (AMD EPYC).", "Together these used 16 vCPU-minutes."]}}